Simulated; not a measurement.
{"formula": "RhIrIn4", "space_group": "P4/mmm", "property": "Mössbauer parameters", "of": {"nucleus": "193Ir"}, "method": {"name": "r²SCAN", "program": "dft", "known_error": "These runs use's own PAW data, which differ from the ground state's."}, "notes": ["Spin–orbit coupling is left out, which can move the gradients at and beside Ir and In. In our tests it moved some heavy elements' by next to nothing, and Bi's in Bi₂Se₃ by over half."], "values": {"sites": {"Ir": {"isomer_shift_mm_per_s": -1.12, "quadrupole_splitting_mm_per_s": -0.1, "Vzz_1e21_V_per_m2": -0.64, "asymmetry": 0, "Vzz_axis": "along c (towards a neighbouring Rh)"}}}, "structure": {"cell": {"a": 4.612, "c": 6.001}, "sites": [["Rh", "1a", 0, 0, 0], ["Ir", "1b", 0, 0, 0.5], ["In", "4i", 0, 0.5, 0.2492]], "relaxed_in": "r²SCAN", "starting_structure": "a calculated one from the Alexandria database"}, "ground_state": {"method": "r²SCAN", "program": "dft", "energy_above_hull_meV_per_atom": 33, "magnetic_order": "none"}, "notes_on_the_results": {"notes": ["The parameters are for atoms at rest. Velocities are for the γ ray of 73 keV. The splitting has the sign of eQVzz, for the ground level's tabulated quadrupole moment Q of +751 mb (Stone, IAEA, INDC(NDS)-0833, 2021).", "At Ir, a coarser mesh of k-points changes the quadrupole splitting by 0.01 mm/s.", "By Löwdin's projections in the DFT code, Ir's d orbitals hold 8.24 electrons, and dxy + dx²−y² − (dxz + dyz)/2 − dz² is +0.07, with z along the axis of Vzz. These counts move charge from anions to cations, so they compare only between sites with like neighbours, and to about 0.03 electron. A positive imbalance makes Vzz more positive, but uneven p orbitals, which aren't counted, often outweigh it.", "The isomer shift is against Ir metal, from the density at the nucleus by a straight line that is fitted to the measured shifts of 7 sites. So few sites make the known error itself unsure, and five of them are complex ions, which we calculated in salts of our own choice."]}, "run_times": {"this_property": ["r²SCAN single point with electric field gradients (6 atoms, 3,042 k-points): 48 s on 4 vCPUs (Intel Xeon).", "r²SCAN single point with electric field gradients on a coarser k-mesh as a check (6 atoms, 1,372 k-points): 44 s on 4 vCPUs (Intel Xeon).", "r²SCAN single point (6 atoms, 720 k-points): 17 s on 4 vCPUs (AMD EPYC).", "Together these used 7.3 vCPU-minutes."]}}